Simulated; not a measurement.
{"step": "NH2* + NH* → NH3* + N*", "face": "TiN(100)", "about": "Part of a network of reactions for the thermal atomic layer deposition of TiN on itself. The slab was cut from the crystal at rev-vdW-DF2's lattice (a = 4.230 Å), and is 6.4 Å thick, with its lowest 50% of atoms held and N and Ti outermost. In rev-vdW-DF2 it had the lowest surface energy of 6 endings with the film's own formula, of 6 low-index faces that aren't polar, each in its smallest cell. In rev-vdW-DF2's tests of this slab with Cl, CO and an adatom, a finer k-mesh than the energies' moved an energy of adsorption by up to 0.03 eV (1.4%), a wider cell (where the site was the same) by 0.010 eV (0.5%), and more held layers by 0.12 eV (6.2%), where the percentages are of those energies' mean size. Its low work function can bring the program's warning of density in the vacuum, but 7.5 Å more vacuum moved the energies of NH₃, NH₂ and Br by under 0.001 eV (0.1% of their binding). Vibrations are taken on a rigid slab, so by the reduced mass the stretch of a bond to one of its N, other than H's, can be a quarter or more too low.", "method": "Plane-wave PAW DFT in our DFT code. rev-vdW-DF2 made the structures and vibrations, from starts that learned potentials proposed, and r²SCAN+rVV10, optB88-vdW and RPBE are single points on those structures. optB88-vdW is close kin to rev-vdW-DF2, so their agreement shows little, and RPBE has no dispersion, so it binds large fragments too weakly. A star marks what is adsorbed. Each fragment is alone in its cell on a clean face, where a film that grows is crowded and rough. Energies are electronic, with no zero-point energy unless they say so. The slab is Ti48N48, with its lowest 48 atoms held, in a cell of 1.07 nm² by 22.5 Å, with a dipole correction. Its k-mesh is 2×2 shifted for structures and 3×3 for energies, which are extrapolated from a Gaussian smearing of 0.2 eV. Each energy had a search for lower electronic states. rev-vdW-DF2's also tested for a magnet, and the other methods have spin only where it found one. Wavenumbers are with the slab held still, so by the reduced mass the stretch of a bond to one of its atoms is too low, by up to about half where that atom is much the lighter. Reactants and products are each at their lowest found, and apart, from runs that aren't among those timed here. Atoms count as bonded within 1.22 times the sum of their covalent radii plus 0.1 Å, and hollows of different stacking aren't told apart.", "search": "The learned potential PET-MAD began 18 scans and 40 guesses with the bonds half made, and refined the lowest, which it also tried at 24 other places. Another learned potential climbed from 32 copies of the lowest tops. DFT tried 2 of the lowest paths, and a lower one may exist. Moves between sites and conformers are taken to be faster than the step. One calculator jumped between all these structures, which is the likely cause of any warning on its trajectory's energy.", "known_errors": ["Against 15 barriers of small molecules on Ru, Rh, Ir and NiAl, derived from measurements (three are those of functionals that match molecular beams, one of them RPBE), the mean absolute error was 0.41 eV (46% of the mean size) in rev-vdW-DF2, 0.50 (55%) in r²SCAN+rVV10, 0.35 (39%) in optB88-vdW and 0.16 (18%) in RPBE. On average rev-vdW-DF2 put the 7 from the gas 0.56 eV (77%) too low, the 5 splittings on the surface 0.29 eV (31%) too low and the 3 recombinations 0.28 eV (22%) too high. In rev-vdW-DF2, 29 differences between them of over 0.2 eV (0.87 on average) were 58% off, and 86% had the right sign. So rev-vdW-DF2 missed our pass mark (0.2 eV and 25%, with differences under 50% off and 85% right in sign). RPBE met it. Trends between faces are barely tested. No measured case had a halogen, a precursor or a large ligand, or was on Mo or a silicide.", "A random 162 steps were searched again on PET-MAD alone, about three times as hard and from another seed. In rev-vdW-DF2 its top was over 0.1 eV lower (about 14% of a typical barrier) in 24, and that much higher in 11. Only 10 of the lower ones were converged saddles that lead to the products, and those were at most 0.5 eV lower.", "As a test of the program alone, VASP made r²SCAN+rVV10 single points on the same structures for 1099 steps of smaller fragments without spin. Its barriers differed from our DFT code's by a mean 0.004 eV (0.6% of their mean size), and by at most 0.03."], "outcome": "The top is a saddle that was converged on DFT's forces, with a negative curvature along its mode. DFT relaxations from its two sides gave the structures before and after it. Those could stop at 0.05 eV/Å, so either may be a shelf and no true minimum.", "top_above_the_reactants_eV": {"rev-vdW-DF2": 0.83, "r²SCAN+rVV10": 1.08, "optB88-vdW": 1.07, "RPBE": 1.3, "range": "0.47 eV, 44% of their mean size (0.25 eV without RPBE)"}, "reaction_energy_eV": {"rev-vdW-DF2": 0.68, "r²SCAN+rVV10": 0.97, "optB88-vdW": 0.91, "RPBE": 1.06, "range": "0.38 eV, 42% of their mean size (0.29 eV without RPBE)", "signs": "agree"}, "rates": {"about": "By transition-state theory, at kT/h over the highest in free energy of the top and the two sides, with no tunnelling, diffusion or count of equivalent paths. Where two fragments meet, a constant is per site, and is to be multiplied by both coverages. The adsorbate's atoms vibrate harmonically on a rigid slab, with imaginary modes and those under 50 cm⁻¹ raised to that, which understates the entropy of what is loosely bound.", "°C": [200, 300, 400], "forward": {"rev-vdW-DF2_zero_point_change_to_the_top_eV": -0.02, "rev-vdW-DF2_prefactor_over_the_top_at_300_°C_per_s": "4.4e+11", "log10_rate_constant_per_s": {"rev-vdW-DF2": [3.1, 4.5, 5.5], "r²SCAN+rVV10": [0.4, 2.3, 3.6], "optB88-vdW": [0.5, 2.4, 3.7], "RPBE": [-1.9, 0.4, 2.0], "range": [5.0, 4.1, 3.5], "range_without_RPBE": [2.7, 2.2, 1.9]}}, "backward": {"rev-vdW-DF2_zero_point_change_to_the_top_eV": -0.13, "rev-vdW-DF2_prefactor_over_the_top_at_300_°C_per_s": "6.2e+11", "log10_rate_constant_per_s": {"rev-vdW-DF2": [11.6, 11.6, 11.6], "r²SCAN+rVV10": [12.0, 12.0, 11.9], "optB88-vdW": [11.4, 11.5, 11.5], "RPBE": [10.6, 10.8, 11.0], "range": [1.4, 1.2, 0.9], "range_without_RPBE": [0.6, 0.5, 0.4]}}}, "in_rev-vdW-DF2": {"apart": {"NH2*": "N to 1 Ti", "NH*": "N to 1 Ti", "NH3*": "N to 1 Ti", "N*": "N to 1 N and 2 Ti"}, "along_the_path": {"before": {"eV_against_the_top_on_the_structures_mesh": -0.15, "parting_N4–H5_Å": 1.04, "forming_N1–H5_Å": 2.06, "bonded": "N to 1 Ti; N to 1 N and 2 Ti"}, "top": {"eV_against_the_top_on_the_structures_mesh": 0.0, "parting_N4–H5_Å": 1.23, "forming_N1–H5_Å": 1.4, "bonded": "N to 1 Ti; N to 1 N and 2 Ti"}, "after": {"eV_against_the_top_on_the_structures_mesh": -0.39, "parting_N4–H5_Å": 1.96, "forming_N1–H5_Å": 1.04, "bonded": "N to 1 Ti; N to 1 N and 2 Ti"}}, "at_the_top": {"bonds_to_the_slab_Å": {"N1–Ti(s)": [2.13], "N4–N(s)": [1.43], "N4–Ti(s)": [2.1, 2.12]}, "own_bonds_Å": {"N1–H2": 1.02, "N1–H3": 1.02, "N4–H5": 1.23}, "bader_charge_e": -0.93, "bader_charges_e": {"N1": -1.17, "H2": 0.32, "H3": 0.32, "N4": -0.86, "H5": 0.46}, "work_function_eV": {"clean": 3.17, "with_it": 3.26}, "d_band_centre_of_the_bonded_atoms_when_clean_eV": 0.79, "largest_move_of_a_slab_atom_Å": 0.21, "wavenumbers_cm-1": "1021i 148 280 338 398 439 608 648 670 713 1362 1480 1606 3361 3451", "structure_Å": "N1 0.00 0.00 2.09; H2 -0.34 0.82 2.61; H3 -0.23 -0.83 2.65; N4 2.36 -0.06 1.15; H5 1.39 0.02 1.90; Ti(s) -0.44 -0.09 0.01; Ti(s) 3.89 0.73 -0.06; Ti(s) 2.22 -1.78 -0.07; N(s) 1.73 0.36 -0.05"}}, "notes_on_the_results": {"doubts": ["The minimum just after the top lies 0.25 eV below the products apart, so the way back from there is that much higher."]}, "run_times": ["a search for a fragment's poses with the learned potential PET-MAD (99 atoms): 153 s on 16 vCPUs (Intel Xeon).", "a search for a step's saddles with the learned potential PET-MAD (101 atoms): 1,287 s on 16 vCPUs (Intel Xeon).", "rev-vdW-DF2 search for a saddle and its ends in our DFT code, with the learned potential PET-MAD choosing the steps (101 atoms): 505 s on 16 vCPUs (Intel Xeon).", "rev-vdW-DF2 relaxation of a slab in our DFT code (96 atoms): 72 s on 16 vCPUs (Intel Xeon).", "rev-vdW-DF2 single point on a slab in our DFT code, with a search for lower electronic states, 3 runs (96 to 101 atoms): 50 to 1,087 s each on 16 vCPUs (AMD EPYC, Intel Xeon).", "r²SCAN+rVV10 single point on a slab in our DFT code, with a search for lower electronic states, 2 runs (96 to 101 atoms): 131 to 197 s each on 16 vCPUs (AMD EPYC, Intel Xeon).", "optB88-vdW single point on a slab in our DFT code, with a search for lower electronic states, 2 runs (96 to 101 atoms): 41 to 105 s each on 16 vCPUs (AMD EPYC, Intel Xeon).", "RPBE single point on a slab in our DFT code, with a search for lower electronic states, 2 runs (96 to 101 atoms): 36 to 47 s each on 16 vCPUs (AMD EPYC, Intel Xeon).", "searches for saddles and their ends with a learned potential, and not DFT (101 atoms): 22 s on one shared H100.", "rev-vdW-DF2 force constants of an adsorbate by finite differences in our DFT code (101 atoms): 1,661 s on 16 vCPUs (Intel Xeon)."]}